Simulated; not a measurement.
{"formula": "NbCrMnGa", "space_group": "F-43m", "property": "plasma frequency and Fermi velocity", "method": {"name": "r²SCAN", "program": "The DFT code and BoltzTraP2 26.3.1", "known_error": "In our tests on 28 metals, its plasma frequencies missed the measured ones by 13% in the median and were mostly too high, most of all in the magnets Fe and FeSn, at 1.7 and 2.6 times the measured."}, "notes": ["BoltzTraP2 interpolated the bands from 15180 irreducible k-points. The sums over the Fermi surface are at 300 K, without spin–orbit coupling. The plasma frequency is Drude's, unscreened. All electrons are taken to have one mean free path λ, which isn't calculated. Correlations that make electrons heavier are left out.", "These are the figures of the magnetic order that is given, and can change much with that order.", "The remaining notes are on the crystal's structure and ground state.", "r²SCAN puts the magnetic metals Cr, Fe and Co too low in energy beside many of their compounds, so one that has been made can seem unstable, most of all where that element is among its competing phases.", "r²SCAN can give a metal moments that are too large, or that the real one lacks, and can choose the wrong order."], "caution": "Some of these results are doubtful; see the notes after them.", "values": {"plasma_frequency_eV": 0.46, "rms_fermi_velocity_1e5_m_per_s": 2.83, "resistivity_times_mean_free_path_1e-16_ohm_m2": 756, "spin_polarisation_of_current_percent": -96}, "structure": {"cell": {"a": 6.044}, "sites": [["Nb", "4a", 0, 0, 0], ["Cr", "4c", 0.25, 0.25, 0.25], ["Mn", "4d", 0.75, 0.75, 0.75], ["Ga", "4b", 0.5, 0.5, 0.5]], "relaxed_in": "r²SCAN", "starting_structure": "a calculated one from the Open Quantum Materials Database"}, "ground_state": {"method": "r²SCAN", "program": "dft", "energy_above_hull_meV_per_atom": 126, "magnetic_order": "ferrimagnetic"}, "notes_on_the_results": {"notes": ["The mean plasma frequency is 0.06 eV for the majority spin and 0.46 eV for the minority spin, which add in squares. In these sums the two spins have 0.00 and 0.01 states per eV and atom. With one relaxation time, the current's spin polarisation is 96%, in favour of the minority spin.", "In this method it has few carriers, whose number rests on a slight overlap of the bands, so these figures are only rough."]}, "run_times": {"this_property": ["r²SCAN single point with band energies, 9 runs (4 atoms, 9×9×9 k-mesh, spin-polarised): from 12 s (bands at 56 k-points) to 31 s (bands at 320 k-points) on 4 vCPUs (AMD EPYC), summing to 3.7 min.", "r²SCAN single point with band energies, 18 runs (4 atoms, 9×9×9 k-mesh, spin-polarised): from 9 s to 22 s (both of those: bands at 1,364 k-points) on 16 vCPUs (AMD EPYC), summing to 4.9 min.", "BoltzTraP2, band interpolation and Boltzmann transport, 5 runs (4 atoms, 6 bands): from 6 s (56 irreducible k-points) to 73 s (2,024 irreducible k-points) on 4 vCPUs (AMD EPYC), summing to 1.8 min.", "BoltzTraP2, band interpolation and Boltzmann transport, 2 runs (4 atoms, 6 bands): 7.8 min (5,456 irreducible k-points) and 46 min (15,180 irreducible k-points) on 32 vCPUs.", "Together these used 30 vCPU-hours."]}}